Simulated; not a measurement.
{"material": "amorphous SiO₂/largely crystalline HfO₂ with an oxide layer of 75% Sn and 25% Ag", "family": "dipole layers between amorphous silica and largely crystalline hafnia", "design": {"dopant": "Sn", "codopant": "Ag", "share": 25}, "added_cations_1e14_per_cm2": {"Ag": 1.81, "Sn": 5.44}, "method": "Learned potentials made this structure. NEP89 quenched the two films, and PET-MAD relaxed them, and then, with every mass set to 25 u, melted the middle of the stack at 5000 K, held it at 3200 K for 4.5 ps, cooled it to 1400 K in 9 ps and then to 100 K, and relaxed it. r²SCAN at 500 eV (PAW, Γ point, dipole correction) then relaxed it for up to 12 steps, towards 0.12 eV/Å. Atoms tagged 0 stayed where the potentials put them, and those tagged 2 moved as one body. The undoped stacks' and crystalline oxides' values were calculated beforehand in the DFT code, with the same PAW files. A threshold shift is the vacuum step of a blank, which is the same stack with a layer of HfO₂, less this stack's.", "check_against_measurements": "This method missed its check: for six elements, differences between mean shifts were 0.32 V off, where 0.25 was allowed and predicting no change gives 0.44. That supports a large change's direction, and not its size. The other quantities are unchecked. No measured shift was compared for Ag. No measured shift was compared for Sn.", "limits": "There is no silicon channel, gate metal or fixed charge, and the layer was put at the interface by hand. The potentials have no explicit long-range electrostatics. PET-MAD's energies favour large dipoles more than r²SCAN's do, so it probably exaggerates differences between layers. The slab's free faces can set its gap. The melt's height is fixed by an assumed volume for each oxide, which the added thickness mostly repeats.", "note": "This is one small glass. Its step scatters from glass to glass by 0.6 to 1.2 V, depending on the layer, so only the mean of many is a prediction. A state's shares are as the DFT code divides it among the atoms, and another division would give other shares.", "zero_of_the_shifts": "The blank only adds HfO₂ to HfO₂, which should shift nothing, yet its vacuum step lies 0.26 ± 0.05 V from that of the stack with no layer, for an unknown cause. So the zero of these shifts is unsure by about that much, and those from the blank were mostly more negative than the measured ones. This layer's mean shift is negative from the blank and positive from the stack with no layer, so the calculation doesn't show which way it moves a threshold.", "threshold_shift_of_all_cells_V": {"mean": -0.268, "standard_error": 0.071, "cells": 116, "mean_from_the_stack_with_no_layer": 0.018}, "r2SCAN": {"vacuum_step_hafnia_less_silica_eV": -1.001, "slab_gap_eV": 2.715, "highest_filled_state_shares": {"O": 0.95, "Si": 0.0, "Hf": 0.05, "Sn": 0.0, "Ag": 0.0}, "lowest_empty_state_shares": {"O": 0.57, "Si": 0.03, "Hf": 0.03, "Sn": 0.34, "Ag": 0.03}, "threshold_shift_V": 0.035, "largest_force_left_eV_per_angstrom": 0.086, "dopants": {"Ag": {"effective_coordination_number": 3.65, "oxygen_bond_angstrom": 2.332, "share_of_its_oxygens_on_Si": 0.12, "share_of_its_oxygens_on_Hf": 1.0}, "Sn": {"effective_coordination_number": 4.87, "oxygen_bond_angstrom": 2.022, "share_of_its_oxygens_on_Si": 0.42, "share_of_its_oxygens_on_Hf": 0.62}}, "Si_O_Si_bridges": 42, "oxygens_on_one_Si": 12, "O_O_bonds": 0}, "HSE06_on_that_structure": {"vacuum_step_hafnia_less_silica_eV": -1.097, "slab_gap_eV": 3.823}, "structure_from_the_learned_potentials": {"cell_angstrom": [10.5, 10.5, 29.0], "elements": "O Si Si Si O O O Si O O O O O O O Si O O Si Si O O Si O O Si O O Si O Si O Si O Si O O O Si O O O O O Si Si O O O Si O O O O Si O O Si O O O O O Si O Si O Si Si Si O O O O Hf O O O Hf Hf O Hf O Hf Hf O O Hf O O O O Hf O O O O Hf Hf O O O Hf O O Hf O O O O Hf O Hf Hf O O Hf Hf Hf O O O O O O O O O Hf O O Hf Hf Hf Hf O O O O Hf O O O O O Sn O O Sn O O Ag O Sn O Sn O O O Ag Sn O O Sn O", "tags": "000101011001010100111011011100010111100000010000100101010111101011000101121212111112222212121112122222221121222112121211212212111121221211222111111111111111111111111", "positions_angstrom": [[7.743, 0.365, 5.522], [9.655, 6.299, 8.141], [7.18, 1.645, 6.397], [9.398, 5.874, 10.986], [1.966, 5.513, 5.724], [2.232, 3.434, 9.533], [10.245, 7.582, 7.356], [2.901, 9.116, 10.175], [2.44, 10.189, 11.277], [6.762, 8.245, 5.328], [7.498, 1.3, 7.975], [9.91, 2.852, 9.447], [8.402, 5.485, 7.49], [5.279, 1.094, 11.274], [0.429, 5.288, 8.062], [8.689, 2.941, 10.512], [3.124, 0.401, 6.748], [3.268, 7.054, 7.486], [7.573, 9.622, 13.676], [4.463, 5.316, 11.091], [8.818, 6.444, 12.395], [9.973, 4.476, 5.771], [8.768, 5.676, 13.821], [6.354, 9.53, 12.561], [5.882, 6.712, 7.315], [1.756, 6.568, 11.559], [7.237, 5.672, 14.491], [7.041, 10.001, 10.088], [1.796, 0.036, 7.618], [5.55, 1.588, 6.198], [4.544, 6.226, 8.073], [2.276, 7.663, 10.486], [3.195, 3.532, 8.165], [9.184, 6.745, 9.63], [1.638, 0.729, 12.204], [7.118, 2.617, 10.182], [2.567, 1.752, 13.088], [1.057, 1.199, 8.513], [6.973, 10.341, 8.524], [4.412, 6.795, 5.188], [4.245, 4.676, 7.691], [9.366, 8.758, 5.336], [4.045, 2.17, 8.274], [4.806, 3.726, 10.852], [7.913, 9.271, 5.917], [8.308, 4.665, 6.093], [7.144, 5.593, 5.289], [2.264, 9.379, 8.664], [0.677, 10.403, 13.204], [2.872, 6.86, 5.909], [5.365, 10.351, 8.166], [4.708, 6.176, 9.712], [7.734, 9.245, 7.565], [4.538, 9.142, 10.484], [6.051, 6.814, 5.703], [0.982, 1.746, 11.129], [7.751, 3.126, 6.067], [5.904, 2.588, 11.255], [8.919, 8.921, 13.164], [8.586, 4.508, 10.846], [1.345, 7.291, 12.923], [1.903, 3.441, 7.153], [0.492, 5.676, 11.077], [0.908, 4.65, 6.63], [2.955, 5.476, 11.644], [5.758, 10.035, 11.125], [0.64, 10.018, 6.647], [0.274, 8.526, 6.156], [4.538, 0.976, 7.316], [0.972, 2.355, 9.64], [1.712, 7.989, 5.518], [8.984, 1.94, 11.744], [3.858, 9.69, 17.432], [2.191, 5.875, 21.99], [10.464, 5.242, 16.522], [10.164, 2.38, 21.784], [6.168, 0.649, 20.139], [2.192, 9.376, 21.993], [0.05, 2.567, 19.544], [4.942, 9.369, 19.321], [10.345, 4.726, 18.499], [4.898, 6.064, 19.634], [0.752, 1.787, 17.83], [3.658, 9.374, 23.391], [6.322, 0.632, 22.289], [7.437, 2.383, 21.991], [4.909, 5.881, 21.807], [6.322, 7.63, 22.289], [8.789, 4.15, 16.44], [4.952, 0.628, 23.763], [0.968, 7.598, 20.144], [7.768, 4.132, 23.808], [0.226, 9.374, 19.615], [5.692, 4.18, 20.164], [1.777, 8.69, 15.289], [7.434, 9.381, 21.994], [6.13, 7.628, 20.105], [3.657, 2.374, 23.391], [8.914, 2.38, 23.372], [10.206, 7.63, 23.738], [7.766, 0.633, 23.806], [10.163, 5.879, 21.784], [3.656, 5.875, 23.389], [4.909, 9.38, 21.808], [1.61, 4.173, 16.064], [2.578, 8.124, 16.922], [2.509, 7.624, 23.807], [8.733, 0.515, 16.999], [2.51, 4.125, 23.807], [4.953, 7.626, 23.764], [1.078, 0.625, 22.272], [3.185, 5.24, 18.698], [1.354, 5.77, 19.331], [1.077, 4.125, 22.269], [6.214, 2.267, 18.072], [2.509, 0.624, 23.812], [4.948, 2.379, 19.58], [8.914, 5.879, 23.371], [3.844, 4.612, 16.748], [3.638, 2.761, 17.912], [10.208, 4.126, 23.74], [3.693, 0.632, 19.558], [10.205, 0.63, 23.739], [4.953, 4.128, 23.765], [1.243, 9.734, 17.85], [4.91, 2.382, 21.808], [0.784, 0.712, 20.177], [7.795, 0.683, 14.169], [0.122, 0.452, 16.285], [1.11, 6.725, 17.482], [2.192, 2.374, 21.993], [8.11, 8.848, 16.873], [1.077, 7.626, 22.269], [8.913, 9.379, 23.371], [7.499, 0.95, 18.545], [7.436, 5.88, 21.992], [2.199, 1.041, 15.868], [9.805, 9.171, 15.731], [7.767, 7.629, 23.806], [6.322, 4.13, 22.29], [10.162, 9.38, 21.784], [5.608, 5.532, 17.812], [1.329, 3.982, 20.264], [6.434, 2.973, 12.805], [5.711, 4.1, 15.813], [2.724, 0.903, 17.812], [3.649, 3.906, 14.638], [3.667, 6.554, 16.162], [5.511, 4.413, 13.839], [9.826, 6.397, 14.851], [6.524, 9.58, 17.998], [5.271, 7.734, 15.369], [3.732, 7.742, 19.125], [7.186, 5.226, 16.614], [9.016, 9.077, 18.817], [0.242, 8.55, 13.954], [9.22, 4.131, 13.65], [7.054, 8.884, 15.079], [5.379, 5.744, 12.383], [8.425, 6.855, 19.773], [2.015, 2.668, 14.716], [8.166, 6.858, 17.254], [8.689, 2.178, 19.456], [8.857, 2.212, 13.637], [10.459, 1.982, 14.861]]}, "structure_after_r2SCAN": {"cell_angstrom": [10.5, 10.5, 29.0], "elements": "O Si Si Si O O O Si O O O O O O O Si O O Si Si O O Si O O Si O O Si O Si O Si O Si O O O Si O O O O O Si Si O O O Si O O O O Si O O Si O O O O O Si O Si O Si Si Si O O O O Hf O O O Hf Hf O Hf O Hf Hf O O Hf O O O O Hf O O O O Hf Hf O O O Hf O O Hf O O O O Hf O Hf Hf O O Hf Hf Hf O O O O O O O O O Hf O O Hf Hf Hf Hf O O O O Hf O O O O O Sn O O Sn O O Ag O Sn O Sn O O O Ag Sn O O Sn O", "tags": "000101011001010100111011011100010111100000010000100101010111101011000101121212111112222212121112122222221121222112121211212212111121221211222111111111111111111111111", "positions_angstrom": [[7.743, 0.365, 5.522], [9.655, 6.299, 8.141], [7.18, 1.645, 6.397], [9.434, 5.999, 10.967], [1.966, 5.513, 5.724], [2.225, 3.461, 9.519], [10.245, 7.582, 7.356], [2.894, 9.227, 10.195], [2.361, 10.308, 11.259], [6.762, 8.245, 5.328], [7.498, 1.3, 7.975], [9.888, 2.905, 9.344], [8.402, 5.485, 7.49], [5.32, 1.257, 11.214], [0.429, 5.288, 8.062], [8.687, 3.054, 10.428], [3.124, 0.401, 6.748], [3.268, 7.054, 7.486], [7.636, 9.864, 13.605], [4.47, 5.448, 11.08], [8.782, 6.643, 12.294], [9.973, 4.476, 5.771], [8.802, 5.908, 13.731], [6.356, 9.741, 12.569], [5.882, 6.712, 7.315], [1.805, 6.711, 11.619], [7.293, 5.931, 14.411], [7.043, 10.06, 10.094], [1.796, 0.036, 7.618], [5.55, 1.588, 6.198], [4.544, 6.226, 8.073], [2.315, 7.765, 10.519], [3.195, 3.532, 8.165], [9.216, 6.825, 9.598], [1.642, 0.92, 12.177], [7.104, 2.824, 10.094], [2.6, 1.986, 12.961], [1.057, 1.199, 8.513], [6.973, 10.341, 8.524], [4.412, 6.795, 5.188], [4.245, 4.676, 7.691], [9.366, 8.758, 5.336], [4.045, 2.17, 8.274], [4.784, 3.86, 10.835], [7.913, 9.271, 5.917], [8.308, 4.665, 6.093], [7.144, 5.593, 5.289], [2.264, 9.379, 8.664], [0.68, 10.663, 13.248], [2.872, 6.86, 5.909], [5.365, 10.351, 8.166], [4.685, 6.273, 9.691], [7.734, 9.245, 7.565], [4.518, 9.299, 10.535], [6.051, 6.814, 5.703], [0.905, 1.866, 11.099], [7.751, 3.126, 6.067], [5.923, 2.757, 11.209], [8.946, 9.141, 13.03], [8.689, 4.605, 10.817], [1.461, 7.496, 12.976], [1.903, 3.441, 7.153], [0.522, 5.841, 11.16], [0.908, 4.65, 6.63], [2.985, 5.603, 11.699], [5.763, 10.188, 11.122], [0.64, 10.018, 6.647], [0.274, 8.526, 6.156], [4.538, 0.976, 7.316], [0.942, 2.404, 9.587], [1.712, 7.989, 5.518], [8.929, 2.056, 11.671], [3.955, 10.166, 17.274], [2.357, 6.394, 21.772], [10.553, 5.591, 16.396], [10.33, 2.899, 21.565], [6.368, 1.161, 19.899], [2.358, 9.894, 21.775], [0.225, 3.016, 19.31], [5.087, 9.866, 19.121], [10.429, 5.135, 18.36], [5.006, 6.567, 19.434], [0.938, 2.204, 17.606], [3.824, 9.893, 23.172], [6.488, 1.15, 22.07], [7.604, 2.901, 21.773], [5.076, 6.399, 21.588], [6.488, 8.148, 22.071], [8.884, 4.48, 16.315], [5.119, 1.147, 23.545], [1.125, 8.119, 19.93], [7.934, 4.65, 23.589], [0.292, 9.859, 19.453], [5.885, 4.699, 19.941], [1.751, 9.237, 15.256], [7.601, 9.9, 21.775], [6.24, 8.128, 19.888], [3.824, 2.893, 23.172], [9.081, 2.898, 23.153], [10.373, 8.148, 23.52], [7.932, 1.151, 23.588], [10.329, 6.397, 21.565], [3.823, 6.393, 23.17], [5.076, 9.899, 21.589], [1.719, 4.556, 15.918], [2.697, 8.565, 16.821], [2.676, 8.143, 23.589], [9.022, 0.809, 16.856], [2.676, 4.643, 23.588], [5.119, 8.145, 23.546], [1.244, 1.143, 22.053], [3.271, 5.746, 18.528], [1.441, 6.252, 19.16], [1.244, 4.643, 22.05], [6.461, 2.818, 17.845], [2.675, 1.143, 23.593], [5.181, 2.88, 19.359], [9.081, 6.397, 23.153], [3.88, 5.039, 16.578], [3.809, 3.253, 17.762], [10.374, 4.645, 23.521], [3.896, 1.143, 19.373], [10.371, 1.148, 23.521], [5.119, 4.647, 23.546], [1.345, 10.13, 17.711], [5.077, 2.9, 21.589], [0.975, 1.188, 19.967], [7.89, 0.918, 14.101], [0.4, 0.606, 16.032], [1.18, 7.125, 17.294], [2.358, 2.892, 21.774], [8.216, 9.168, 16.784], [1.243, 8.144, 22.05], [9.08, 9.898, 23.153], [7.68, 1.4, 18.26], [7.603, 6.399, 21.774], [2.427, 1.422, 15.704], [9.828, 9.399, 15.586], [7.934, 8.148, 23.587], [6.488, 4.649, 22.071], [10.329, 9.898, 21.565], [5.66, 6.034, 17.598], [1.49, 4.456, 20.052], [6.468, 3.167, 12.738], [5.741, 4.444, 15.732], [2.86, 1.4, 17.671], [3.722, 4.243, 14.479], [3.674, 6.994, 15.964], [5.62, 4.653, 13.754], [9.888, 6.683, 14.692], [6.636, 10.067, 17.782], [5.317, 8.079, 15.197], [3.85, 8.241, 18.903], [7.265, 5.514, 16.539], [9.08, 9.419, 18.717], [0.24, 8.75, 13.874], [9.264, 4.368, 13.559], [7.132, 9.138, 15.008], [5.454, 5.938, 12.282], [8.591, 7.182, 19.587], [2.111, 3.012, 14.557], [8.286, 7.162, 17.116], [8.895, 2.502, 19.268], [8.98, 2.429, 13.551], [10.609, 2.304, 14.735]]}, "run_times": ["melt and quench of 2 cells with the learned potential PET-MAD, 64 runs (165 atoms): 2,189 to 5,012 s each on 4 vCPUs (AMD EPYC, Intel Xeon).", "r²SCAN relaxation, 127 runs (165 atoms): 136 to 1,533 s each on 16 vCPUs (AMD EPYC, Intel Xeon).", "HSE06 single point, 4 runs (165 atoms): 758 to 1,166 s each on 16 vCPUs (Intel Xeon)."]}